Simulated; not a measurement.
{"formula": "Cs2HfF6", "space_group": "P-3m1", "property": "the optical frequencies, with the atoms that move in each", "method": {"name": "lattice dynamics at Γ, starting from the crystal as relaxed in BLYP", "program": "our DFT code", "run_in": "BLYP", "as_run": ["Our DFT code calculated the vibrations at Γ by perturbation theory in BLYP, for the relaxed crystal."], "in_general": "The harmonic frequencies at the zone centre of the primitive cell are calculated in the ground state's own method and magnetic order, for a metal or an insulator. They leave out the longitudinal shift, anharmonicity and the rest of the zone, so they can't show that a crystal is stable. Against 15 or more crystals' measurements, r²SCAN's and HSE06's highest frequency was typically 2 or 3% off, more if soft. Our DFT code gives the force constants, or VASP the forces on displaced atoms, from which our own scripts take them. The scripts impose the crystal's symmetry and the acoustic sum rule, and find the modes."}, "notes": ["Our DFT code calculated the vibrations at Γ by perturbation theory in BLYP, for the relaxed crystal."], "values": {"lowest_optical_vibration_at_Γ_in_cm⁻¹": 28, "highest_vibration_at_Γ_without_the_longitudinal_shift_in_cm⁻¹": 546}, "structure": {"cell": {"a": 6.592, "c": 5.277}, "sites": [["Cs", "2d", "1/3", "2/3", 0.3157], ["Hf", "1a", 0, 0, 0], ["F", "6i", 0.1482, 0.8518, 0.7855]], "relaxed_in": "BLYP", "starting_structure": "a measured one from the Crystallography Open Database"}, "notes_on_the_results": {"notes": ["Optical vibrations at Γ in cm⁻¹, each with the element that has the largest share of its kinetic energy: 28 (100% F), 38 (52% Cs), 40 (100% Cs), 49 (×2, 100% F), 54 (×2, 52% Cs), 57 (×2, 100% Cs), 125 (×2, 100% F), 134 (100% F), 169 (73% F), 194 (×2, 72% F), 226 (×2, 100% F), 236 (100% F), 435 (86% F), 439 (×2, 84% F), 443 (×2, 100% F), 546 (100% F). In a polar crystal these are the transverse frequencies.", "Each element's frequency in cm⁻¹, if one of its atoms moved in every primitive cell, all in step, with the other atoms held, as a root mean square over sites and directions: Cs 46, Hf 201 and F 285. The root mean square of all the frequencies at Γ, with the three acoustic ones as zero, is 243 cm⁻¹."]}, "run_times": {"this_calculation": ["Our DFT code, BLYP DFPT Γ-point phonons with their ground state (9 atoms, 60 k-points): 31 s on 4 vCPUs (AMD EPYC)."]}}